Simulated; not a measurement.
{"step": "TaF5* + H* → TaF4* + HF*", "covered_by": "H*, 21 in the cell, or 13.8 a nm²", "face": "TaSi₂(10-12)", "about": "Part of a network of reactions for the thermal atomic layer deposition of TaSi2 on itself. The slab was cut from the crystal at rev-vdW-DF2's lattice (a = 4.800, c = 6.586 Å), and is 7.6 Å thick, with its lowest 52% of atoms held and Si outermost. In rev-vdW-DF2 it had the lowest surface energy of 24 endings of 6 low-index faces that aren't polar, each in its smallest cell, at chemical potentials midway between those of the film's equilibria with its two neighbouring solids. In rev-vdW-DF2's tests of this slab with Cl, CO and an adatom, a finer k-mesh than the energies' moved an energy of adsorption by up to 0.009 eV (0.6%), a wider cell (where the site was the same) by 0.01 eV (0.7%), and more held layers by 0.06 eV (3.8%), where the percentages are of those energies' mean size.", "method": "Plane-wave PAW DFT in our DFT code. rev-vdW-DF2 made the structures and vibrations, from starts that learned potentials proposed, and r²SCAN+rVV10, optB88-vdW and RPBE are single points on those structures. optB88-vdW is close kin to rev-vdW-DF2, so their agreement shows little. RPBE has no dispersion, so it binds large fragments too weakly, to the slab and to each other. A star marks what is adsorbed. Energies are electronic, with no zero-point energy unless they say so. PET-MAD ran with D3 dispersion. The slab is Ta27Si60, with its lowest 45 atoms held, in a cell of 1.53 nm² by 25 Å, with a dipole correction. Its k-mesh is 2×2 shifted for structures and 3×3 shifted for energies, which are extrapolated from a Gaussian smearing of 0.2 eV. Each energy had a search for lower electronic states. rev-vdW-DF2's also tested for a magnet, and the other methods have spin only where it found one. In a bond or a structure the slab's atoms are marked (s) and the layer's (l), and z is from the slab's highest atom under the layer alone. Atoms count as bonded within 1.22 times the sum of their covalent radii plus 0.1 Å, and hollows of different stacking aren't told apart. Wavenumbers are with the slab held still, so by the reduced mass the stretch of a bond to one of its atoms is too low, by up to about half where that atom is much the lighter. The layer is held still too, so the stretch of a heavy atom's bond to one of its light atoms can be several times too low. The layer's copies are spectators, and whatever the equation names is added to them. Every structure has that same count, which stay whole on the slab but are arranged anew, and its energy is taken against the layer alone, as its own search arranged it, which needn't be the lowest way. What is added can squeeze the spectators into the rest of a small cell, which can cost more than on a wide face at this coverage. Only a metal atom that is added, bare or in a complex, may bond to spectators, and not if one of its ligands is their like. Any other bond to one counts as another species, and so as another step. Whether such a layer would form, or last at a process's temperature, isn't tested here. Each reactant and product is at its lowest found, in a cell of its own with the whole layer. But TaF5* was sought by landing the free molecule, so a lower form may lie behind a barrier. A path may pass through such a form, and the values still count from the given one.", "the_layer_alone_in_rev-vdW-DF2": {"copies_by_their_bonds": {"H to 1 Si and 1 Ta": 13, "H to 1 Si": 7, "H to 2 Ta": 1}}, "search": "The learned potential PET-MAD began 18 scans and 40 guesses with the bonds half made, tried tops in 32 further arrangements of the spectators, and refined the lowest. DFT tried 2 of its lowest paths, and a lower one may exist. Moves between sites, of the spectators too, are taken to be faster than the step.", "known_errors": ["Against 15 barriers of small molecules on Ru, Rh, Ir and NiAl, derived from measurements (three are those of functionals that match molecular beams, one of them RPBE), the mean absolute error was 0.41 eV (46% of the mean size) in rev-vdW-DF2, 0.50 (55%) in r²SCAN+rVV10, 0.35 (39%) in optB88-vdW and 0.16 (18%) in RPBE. On average rev-vdW-DF2 put the 7 from the gas 0.56 eV (77%) too low, the 5 splittings on the surface 0.29 eV (31%) too low and the 3 recombinations 0.28 eV (22%) too high. In rev-vdW-DF2, 29 differences between them of over 0.2 eV (0.87 on average) were 58% off, and 86% had the right sign. So rev-vdW-DF2 missed our pass mark (0.2 eV and 25%, with differences under 50% off and 85% right in sign). RPBE met it. Trends between faces are barely tested. No measured case had a halogen, a precursor or a large ligand, or was on Mo or a silicide.", "In all 26 whole reactions that were checked against tabulated enthalpies (of metal halides, carbonyls and RuO₄), all four methods put the way from the gaseous precursor to the film too far uphill, by a mean 1.6 to 1.9 eV a molecule (47% to 57% of the mean size). Their spread doesn't show this error, and how it's shared among the steps is unknown.", "That check is of clean faces. Among spectators only two values were checked, water's binding among O on Ru and CO's barrier to burning among O on Rh (with 0.44 of a layer, against the measured 0.5), and the mean absolute error was 0.18 eV (20% of the mean size) in rev-vdW-DF2, 0.33 (37%) in r²SCAN+rVV10, 0.18 (21%) in optB88-vdW and 0.27 (30%) in RPBE. These are too few for a pass.", "A lower arrangement may exist. A fragment that is no step's reactant has seldom had such a start.", "Of 161 random states and tops on covered faces, a search twice as long from another seed found one lower by over 0.1 eV for 29 (18%), by 1.12 eV at most, and only a higher one for 25. It found one for 1 of the 2 that had none.", "In 14 random cases with no spin in the narrower cells, VASP's r²SCAN+rVV10 gave the saddles' heights over their two ends within 0.008 eV of this program's on average (1.0% of their mean size), and 0.04 eV at worst."], "outcome": "The top is a saddle that was converged on DFT's forces, with a negative curvature along its mode. DFT relaxations from its two sides gave the structures before and after it. Those could stop at 0.05 eV/Å, so either may be a shelf and no true minimum. It's the highest point of a path of several stages, not all of which DFT followed.", "top_above_the_reactants_eV": {"covered": {"rev-vdW-DF2": 2.15, "r²SCAN+rVV10": 2.35, "optB88-vdW": 2.13, "RPBE": 2.57, "range": "0.44 eV, 19% of their mean size (0.22 eV without RPBE)"}, "clean": {"rev-vdW-DF2": 1.61, "r²SCAN+rVV10": 1.76, "optB88-vdW": 1.66, "RPBE": 1.52}}, "rates": {"about": "By transition-state theory, at kT/h over the highest in free energy of the top and the two sides, with no tunnelling, diffusion or count of equivalent paths. Where two fragments meet, a constant is per site, and is to be multiplied by both coverages. The adsorbate's atoms vibrate harmonically on a rigid slab, with imaginary modes and those under 50 cm⁻¹ raised to that, which understates the entropy of what is loosely bound. They leave out the layer's own vibrations and the entropy of its arrangements. The products apart have no energy here, so no rise to them is counted.", "°C": [200, 300, 400], "forward": {"rev-vdW-DF2_zero_point_change_to_the_top_eV": -0.11, "rev-vdW-DF2_prefactor_over_the_top_at_300_°C_per_s": "5.2e+12", "log10_rate_constant_per_s": {"rev-vdW-DF2": [-9.0, -5.2, -2.5], "r²SCAN+rVV10": [-11.2, -7.0, -4.0], "optB88-vdW": [-8.9, -5.0, -2.3], "RPBE": [-13.5, -8.9, -5.6], "range": [4.6, 3.9, 3.3], "range_without_RPBE": [2.3, 2.0, 1.7]}}}, "in_rev-vdW-DF2": {"apart": {"TaF5*": "no bond to the slab; Ta to a spectator's H", "H*": "H to 1 Si and 1 Ta"}, "along_the_path": {"before": {"eV_against_the_top_on_the_structures_mesh": -1.15, "parting_Ta1–F4_Å": 1.9, "forming_F4–H7_Å": 2.51, "bonded": "Ta to 1 Si; H to 1 Si and 1 Ta"}, "top": {"eV_against_the_top_on_the_structures_mesh": 0.0, "parting_Ta1–F4_Å": 2.17, "forming_F4–H7_Å": 1.19, "bonded": "Ta to 1 Si"}, "after": {"eV_against_the_top_on_the_structures_mesh": -0.13, "parting_Ta1–F4_Å": 2.38, "forming_F4–H7_Å": 0.98, "bonded": "Ta to 1 Si"}}, "at_the_top": {"bonds_to_the_slab_Å": {"Ta1–Si(s)": [2.77]}, "own_bonds_Å": {"Ta1–F2": 1.87, "Ta1–F3": 1.9, "Ta1–F4": 2.17, "Ta1–F5": 1.89, "Ta1–F6": 1.87, "F4–H7": 1.19}, "bader_charge_e": -0.17, "bader_charges_e": {"Ta1": 2.82, "F2": -0.61, "F3": -0.68, "F4": -0.69, "F5": -0.66, "F6": -0.64, "H7": 0.29}, "work_function_eV": {"the_layer_alone": 4.7, "with_it": 5.16}, "wavenumbers_cm-1": "982i 25 33 44 77 96 98 146 151 173 195 213 251 322 431 603 622 652 660 713 761", "to_the_nearest_spectators_Å": ["F3–H(l) 2.71", "F5–H(l) 2.74", "F6–H(l) 2.98"], "structure_Å": "Ta1 0.00 0.00 1.97; F2 -0.08 0.94 3.59; F3 -1.78 0.33 1.40; F4 0.36 2.06 1.37; F5 1.85 -0.38 2.08; F6 -0.44 -1.77 2.36; H7 0.26 2.05 0.19; Si(s) 0.60 0.24 -0.73; H(l) -4.46 0.02 1.15; H(l) 2.95 -2.19 0.35; H(l) -1.19 -3.26 -0.11"}}, "notes": ["TaF5* is bound differently on the clean face (Ta to 1 Si; F to 1 Ta), so the two faces' values are of unlike states."], "doubts": ["Some of these results are doubtful; see the notes after them."], "notes_on_the_results": {"doubts": ["H*, with the layer, moves an atom of the slab by about 0.98 Å, so it doesn't simply lie on the face as that was cut.", "The top, with the layer, moves an atom of the slab by about 0.83 Å, so it doesn't simply lie on the face as that was cut.", "Past the top the new bond has formed, but the products are still joined. DFT didn't follow the rest of the way, so the barrier may be too low."]}, "run_times": ["a search for a fragment's layers with the learned potential PET-MAD (123 atoms): 3,215 s on 16 vCPUs (AMD EPYC).", "anneals by molecular dynamics, and relaxations with a learned potential, and not DFT (108 atoms): 115 s on one shared H100.", "relaxations with a learned potential, and not DFT (108 atoms): 1 s on one shared H100.", "rev-vdW-DF2 relaxation of a slab in our DFT code, 5 runs (108 atoms): 78 to 155 s each on 16 vCPUs (AMD EPYC, Intel Xeon).", "rev-vdW-DF2 single point on a slab in our DFT code, with a search for lower electronic states, 4 runs (108 to 115 atoms): 21 to 472 s each on 16 vCPUs (AMD EPYC, Intel Xeon).", "a search for a fragment's poses with the learned potential PET-MAD (93 atoms): 420 s on 16 vCPUs (AMD EPYC).", "a search for a step's saddles with the learned potential PET-MAD, 2 runs (94 to 115 atoms): 1,602 to 3,169 s each on 16 vCPUs (AMD EPYC, Intel Xeon).", "a search for a fragment's poses among spectators with the learned potential PET-MAD (114 atoms): 1,419 s on 16 vCPUs (AMD EPYC).", "rev-vdW-DF2 search for a saddle and its ends in our DFT code, with the learned potential PET-MAD choosing the steps (115 atoms): 7,378 s on 16 vCPUs (Intel Xeon).", "r²SCAN+rVV10 single point on a slab in our DFT code, with a search for lower electronic states, 2 runs (108 to 115 atoms): 260 to 430 s each on 16 vCPUs (Intel Xeon).", "optB88-vdW single point on a slab in our DFT code, with a search for lower electronic states, 2 runs (108 to 115 atoms): 139 to 142 s each on 16 vCPUs (Intel Xeon).", "RPBE single point on a slab in our DFT code, with a search for lower electronic states, 2 runs (108 to 115 atoms): 51 to 96 s each on 16 vCPUs (AMD EPYC, Intel Xeon).", "rev-vdW-DF2 force constants of an adsorbate by finite differences in our DFT code, 2 runs (115 atoms): 509 to 751 s each on 16 vCPUs (Intel Xeon)."]}